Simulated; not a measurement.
{"formula": "CoAlO3", "space_group": "R-3", "property": "infrared spectrum", "method": {"name": "r²SCAN+U (U = 2.3 eV on Co), from the harmonic vibrations at Γ and the Born charges", "program": "dft", "known_error": "In our tests of r²SCAN on 200 measured infrared and Raman lines of 41 crystals, half of the frequencies were within 1.6% and nine in ten within 7%, soft ones worst, but no intensity was compared with a measurement."}, "notes": ["By symmetry, the optical modes are 5Ag + 5Eg, seen in Raman spectra alone; and 4Au + 4Eu, seen in infrared spectra alone.", "Only a few kinds of bond are examined in naming a mode's motion, so it may also stretch others.", "The lines are at their harmonic, transverse frequencies. Stability away from Γ wasn't calculated. Intensities are areas, averaged over directions and for a mole of the formula as it's written. A relative one has the largest as 100, and is null where symmetry forbids the line. Brackets give the direction of the field that is absorbed. Only the main shares of the kinetic energy are given.", "The remaining notes are on the crystal's structure and ground state.", "In a compound of low-spin Fe, Co or Ni without moments, the gap in r²SCAN+U can be too wide as well as too narrow."], "values": {"infrared_active_lines": 8, "strongest_line_cm-1": 602, "its_intensity_km_per_mol": 1340, "total_intensity_km_per_mol": 3618, "highest_polar_longitudinal_frequency_cm-1": 804, "lines": [{"frequency_cm-1": 312, "symmetry": "Ag", "relative_intensity": null, "raman_active": true, "kinetic_energy": "Co 60%, Al 35%"}, {"frequency_cm-1": 366, "symmetry": "Eu (⊥ c)", "relative_intensity": 12, "raman_active": false, "kinetic_energy": "Al 63%, Co 31%"}, {"frequency_cm-1": 370, "symmetry": "Eg", "relative_intensity": null, "raman_active": true, "kinetic_energy": "Co 52%, O 47%"}, {"frequency_cm-1": 381, "symmetry": "Ag", "relative_intensity": null, "raman_active": true, "kinetic_energy": "Al 61%, Co 33%"}, {"frequency_cm-1": 394, "symmetry": "Eg", "relative_intensity": null, "raman_active": true, "kinetic_energy": "O 50%, Co 27%, Al 23%"}, {"frequency_cm-1": 438, "symmetry": "Au (∥ c)", "relative_intensity": 32, "raman_active": false, "kinetic_energy": "O 73%, Al 25%"}, {"frequency_cm-1": 468, "symmetry": "Eu (⊥ c)", "relative_intensity": 10, "raman_active": false, "kinetic_energy": "O 93%"}, {"frequency_cm-1": 485, "symmetry": "Eg", "relative_intensity": null, "raman_active": true, "kinetic_energy": "Al 61%, O 21%, Co 18%"}, {"frequency_cm-1": 500, "symmetry": "Au (∥ c)", "relative_intensity": 20, "raman_active": false, "kinetic_energy": "Al 55%, Co 27%, O 18%", "motion": "stretches Al–O"}, {"frequency_cm-1": 528, "symmetry": "Ag", "relative_intensity": null, "raman_active": true, "kinetic_energy": "O 95%"}, {"frequency_cm-1": 573, "symmetry": "Au (∥ c)", "relative_intensity": 46, "raman_active": false, "kinetic_energy": "O 74%, Co 26%", "motion": "stretches Co–O"}, {"frequency_cm-1": 575, "symmetry": "Eg", "relative_intensity": null, "raman_active": true, "kinetic_energy": "O 87%", "motion": "stretches Co–O"}, {"frequency_cm-1": 602, "symmetry": "Eu (⊥ c)", "relative_intensity": 100, "raman_active": false, "kinetic_energy": "O 75%, Co 18%", "motion": "stretches Co–O"}, {"frequency_cm-1": 621, "symmetry": "Ag", "relative_intensity": null, "raman_active": true, "kinetic_energy": "O 95%", "motion": "stretches Co–O and Al–O"}, {"frequency_cm-1": 674, "symmetry": "Eu (⊥ c)", "relative_intensity": 47, "raman_active": false, "kinetic_energy": "O 89%", "motion": "stretches Al–O and Co–O"}, {"frequency_cm-1": 682, "symmetry": "Au (∥ c)", "relative_intensity": 3, "raman_active": false, "kinetic_energy": "O 99%", "motion": "stretches Co–O and Al–O"}, {"frequency_cm-1": 708, "symmetry": "Eg", "relative_intensity": null, "raman_active": true, "kinetic_energy": "O 95%", "motion": "stretches Co–O and Al–O"}, {"frequency_cm-1": 749, "symmetry": "Ag", "relative_intensity": null, "raman_active": true, "kinetic_energy": "O 98%", "motion": "stretches Co–O and Al–O"}]}, "structure": {"cell": {"a": 4.777, "c": 12.961}, "sites": [["Co", "6c", 0, 0, 0.1556], ["Al", "6c", 0, 0, 0.3537], ["O", "18f", 0.0008, 0.3048, 0.251]], "relaxed_in": "r²SCAN+U (U = 2.3 eV on Co)", "starting_structure": "a calculated one from the Materials Project"}, "ground_state": {"method": "r²SCAN+U", "program": "dft", "energy_above_hull_meV_per_atom": 48, "magnetic_order": "none"}, "notes_on_the_results": {"notes": ["The Born charges, as means over directions and each element's atoms, are 2.31 for Co, 3.34 for Al and −1.88 for O. A line's dipole needn't follow from the mean Born charges, since their principal values run from −2.47 to −1.17 for O."]}, "run_times": {"this_property": ["r²SCAN+U DFPT Γ-point phonons, permittivity and Born charges with their ground state (10 atoms, 100 k-points, further k-points of its own for the field's response): 18 s on 16 vCPUs (Intel Xeon)."]}}